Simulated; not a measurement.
{"formula": "Nb3Se2S4", "space_group": "P3m1", "property": "plasma frequency and Fermi velocity", "method": {"name": "r²SCAN+rVV10", "program": "The DFT code and BoltzTraP2 26.3.1", "known_error": "In our tests on 28 metals, its plasma frequencies missed the measured ones by 13% in the median and were mostly too high, most of all in the magnets Fe and FeSn, at 1.7 and 2.6 times the measured."}, "notes": ["BoltzTraP2 interpolated the bands from 347 irreducible k-points. The sums over the Fermi surface are at 300 K, without spin–orbit coupling. The plasma frequency is Drude's, unscreened. All electrons are taken to have one mean free path λ, which isn't calculated. Correlations that make electrons heavier are left out.", "These are the figures of the magnetic order that is given, and can change much with that order.", "The remaining notes are on the crystal's structure and ground state.", "r²SCAN+rVV10 can give a metal moments that are too large, or that the real one lacks, and can choose the wrong order."], "caution": "The crystal's structure or ground state is in some doubt; see the notes after the results.", "values": {"plasma_frequency_eV": 1.55, "rms_fermi_velocity_1e5_m_per_s": 2.19, "resistivity_times_mean_free_path_1e-16_ohm_m2": 54.4, "lowest_plasma_frequency_eV": 1.01, "highest_plasma_frequency_eV": 1.76, "resistivity_times_mean_free_path_along_best_axis_1e-16_ohm_m2": 42.2, "resistivity_times_mean_free_path_along_worst_axis_1e-16_ohm_m2": 129, "spin_polarisation_of_current_percent": 34}, "structure": {"cell": {"a": 3.384, "c": 19.312}, "sites": [["Nb", "1a", 0, 0, 0], ["Nb", "1a", 0, 0, 0.3546], ["Nb", "1b", "1/3", "2/3", 0.6712], ["Se", "1b", "1/3", "2/3", 0.0879], ["Se", "1b", "1/3", "2/3", 0.9121], ["S", "1a", 0, 0, 0.5912], ["S", "1a", 0, 0, 0.7515], ["S", "1b", "1/3", "2/3", 0.2744], ["S", "1b", "1/3", "2/3", 0.4346]], "relaxed_in": "r²SCAN+rVV10", "starting_structure": "a calculated one from the Alexandria database"}, "ground_state": {"method": "r²SCAN+rVV10", "program": "dft", "energy_above_hull_meV_per_atom": 31, "magnetic_order": "ferromagnetic", "kind_of_order_is_decided_in_this_method": false}, "notes_on_the_results": {"notes": ["The plasma frequency is 1.76 eV in the ab plane and 1.01 along c, with a root mean square of 1.55.", "The resistivity times λ is 42.2 × 10⁻¹⁶ Ω m² in the ab plane and 129 along c, with a harmonic mean of 54.4.", "The mean plasma frequency is 1.27 eV for the majority spin and 0.89 eV for the minority spin, which add in squares. In these sums the two spins have 0.09 and 0.32 states per eV and atom, with root-mean-square velocities of 3.91 and 1.42 × 10⁵ m/s. With one relaxation time, the current's spin polarisation is 34%, in favour of the majority spin.", "The remaining notes are on the crystal's structure and ground state.", "The magnetic order is undecided, since the lowest states are too close to rank with confidence."]}, "run_times": {"this_property": ["r²SCAN+rVV10 single point with band energies, 5 runs (9 atoms, 450 k-points, spin-polarised): from 18 s (bands at 48 k-points) to 48 s (bands at 320 k-points) on 16 vCPUs (AMD EPYC), summing to 2.9 min.", "BoltzTraP2, band interpolation and Boltzmann transport, 3 runs (9 atoms, 8 bands): from 4 s (48 irreducible k-points) to 6 s (347 irreducible k-points) on 4 vCPUs (AMD EPYC), summing to 15 s.", "Together these used 47 vCPU-minutes."]}}